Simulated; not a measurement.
{"formula": "CuAsO4", "space_group": "C2/m", "property": "point defect", "of": {"defect": "Cu vacancy"}, "method": {"name": "r²SCAN+rVV10 supercell at one k-point, searched from several starting structures in PBEsol, corrected for its size, and set against HSE06's band edges", "program": "VASP 6.6.1, with our DFT code for the band edges and the permittivity, our DFT code for the search for higher spins, and pydefect 0.10.1 for the correction"}, "notes": ["Charges from +3 to −3 were calculated, in a supercell of 72 atoms whose images lie 9.6 Å apart. There, at one mean-value k-point, away from Γ, VASP relaxed 46 defect structures with PBEsol, and then, with r²SCAN+rVV10, the best at each charge that the defect held. A relaxation stops, often at its first step in the second functional, once it is predicted to gain under 4 meV more in the first or 8 meV in the second, and that gain is counted. One that runs out of steps may have up to 50 meV left. The size correction (after Kumagai and Oba) uses a static permittivity of 4.5 to 18.0 by axis.", "The remaining notes are on the crystal's structure and ground state.", "In our tests on oxides and fluorides of Cu or Ag that is beyond divalent, the gap in r²SCAN+rVV10 was typically 45 to 65% narrower than HSE06's, which may itself be too wide."], "caution": "Some of these results are doubtful; see the notes after them.", "structure": {"cell": {"a": 9.242, "b": 2.711, "c": 5.917, "beta": 122.2}, "sites": [["Cu", "2a", 0, 0, 0], ["As", "2d", 0, 0.5, 0.5], ["O", "4i", 0.1514, 0, 0.586], ["O", "4i", 0.4394, 0, 0.1384]], "relaxed_in": "r²SCAN+rVV10", "starting_structure": "a calculated one from the Alexandria database"}, "values": {"host_band_gap_eV": 2.15, "stable_charges": null, "transition_levels": [{"charges": "+3/+2", "above_valence_band_eV": 0.4, "below_conduction_band_eV": 1.75}, {"charges": "+2/0", "above_valence_band_eV": 0.82, "below_conduction_band_eV": 1.33}, {"charges": "0/-2", "above_valence_band_eV": null, "below_conduction_band_eV": null}, {"charges": "-2/-3", "above_valence_band_eV": null, "below_conduction_band_eV": null}], "formation_energy_with_fermi_level_at_valence_band_top_eV": {"+3": 0.94, "+2": 1.34, "0": 2.99, "-1": 4.96, "-2": null, "-3": 8.99}, "formation_energy_with_fermi_level_in_mid_gap_eV": 2.99, "growth_for_these_energies": {"chemical_potentials_from_elements_at_0_K_eV": {"Cu": -1.76}, "in_equilibrium_with": ["the phases into which the crystal would decompose, in its place", "solid CuAs₂O₆ from Alexandria", "solid Cu₃(AsO₄)₂ from the Materials Project"]}, "unpaired_electrons": {"+3": 0, "+2": 1, "0": 1, "-2": 1, "-3": 0}}, "ground_state": {"method": "r²SCAN+rVV10", "program": "our DFT code", "energy_above_hull_meV_per_atom": 95, "magnetic_order": "none"}, "notes_on_the_results": {"notes": ["Aligned by the mean electrostatic potential, HSE06's valence-band top lies 0.98 eV below r²SCAN+rVV10's, and its conduction-band bottom 0.45 eV above r²SCAN+rVV10's, whose gap is 0.72 eV with the supercell's settings. Unless it is said below, a deep level stays put while those edges move, so its depth changes by that edge's shift.", "The level (+2/0) takes more than one electron at once, but the energy at a charge of +1 isn't settled, so a negative U isn't shown.", "At a charge of −3, its 4 nearest O (at first 1.82 Å away) move by under 0.05 Å on average. At a charge of −2, with one unpaired electron and 71% of the atoms' spin on four O, its 4 nearest O (at first 1.82 Å away) move by under 0.05 Å on average. At a charge of 0, with one unpaired electron and 77% of the atoms' spin on two O, its 4 nearest O (at first 1.82 Å away) move by up to 0.7 Å inwards, and two O have formed a bond of 1.27 Å. At a charge of +2, with one unpaired electron and 76% of the atoms' spin on four O, its 4 nearest O (at first 1.82 Å away) move about 0.5 Å inwards, and 4 atoms have between them formed 2 O–O bonds of 1.33 Å. At a charge of +3, one O atom nearby moves 2.4 Å, into the empty site, and then has 1 O at 1.27 Å, while one other O atom moves 1.6 Å, and 4 atoms have between them formed 2 O–O bonds of 1.27 to 1.32 Å.", "By these energies the crystal can't form from O₂ at 1000 K and 1 bar (−1.10 eV for O), so, of the growths that its competing phases allow, the one that needs the least of that gas is taken, whether or not it is the best. These energies put the crystal 90 meV per atom above its competing phases of other formulas, so it is taken as level with them, which narrows the chemical potentials' range or fixes them.", "Where a closed shell's last filled and first empty orbitals lay close in energy and were at least partly localised, our DFT code relaxed it in r²SCAN+rVV10 both without spin and as a triplet. For the charge of −1, where they lay 0.12 eV apart, the triplet puts an electron into the conduction band, and so isn't counted as a state of the defect; its total energy is 0.11 eV lower than the closed shell's. With the true, wider gap the defect might hold such a triplet, so the spin at −1 is unsure in r²SCAN+rVV10. No state with opposed spins and no net moment was sought.", "The following capture's numbers are only for information, and aren't settled, since the energy of one of its two charges isn't. At a charge of +2 the defect can capture an electron from the conduction-band bottom, which frees 1.19 eV. Its luminescence isn't settled, since with the atoms held the charge of +1 didn't stay on the defect, so these numbers are only for information. The atoms then move, by 8.9 amu^½ Å in mass-weighted distance, and give 0.40 eV to phonons, so the emission peaks at 0.79 eV. Of that relaxation, 0.10 eV is the correction for the cell's size, mostly for the ions' polarisation beyond it. The motion and its forces are only those within the cell. By the forces that set off that motion, the phonons' mean energy is 28 meV, and so the Huang–Rhys factor is 14. That makes the band 0.25 eV wide at half its height in the cold, and 0.36 eV at 300 K. The two states' parabolas cross 0.39 eV up, which is the classical barrier to capture without light. Any error in HSE06's gap passes into these energies. This capture is at the level (+2/+1), 0.96 eV above the valence-band top and 1.19 eV below the conduction-band bottom. That isn't among the levels above, since the state at a charge of +1 seems to miss being stable by 0.14 eV (which isn't settled) where it comes nearest. In that state, with two unpaired electrons and 75% of the atoms' spin on four O and one Cu, one O atom nearby moves 1.6 Å, into the empty site, and then has 1 O at 1.27 Å.", "At a charge of −1 or above, the vacancy's holes can bond the anions around it in many ways. So further starting structures brought those anions together, or moved one towards the empty site. The most promising new structures, if any, were also relaxed in r²SCAN+rVV10, and count where it finds them clearly lower. A still lower one isn't ruled out. Not every starting structure settled in the search for a distortion that traps a hole at a charge of −3, so a lower state at a charge of −2 may have been missed.", "This method gives each carrier all of its band edge's move from r²SCAN to HSE06, or none of it, though a carrier may really take a part. Carriers that several atoms near the defect share are given none, which may leave the calculated state too low at a charge of +1 and −2. So the energy at a charge of +1 or −2 turns on that, and isn't settled. That leaves the list of stable charges and the levels (0/−2) and (−2/−3) unsettled.", "These further numbers aren't settled. At a charge of −2 the search for a trapped hole found one that is bound by 1.42 eV, but its level reached the gap's other edge, where this method can't follow it. The distortion that traps the hole costs 0.19 eV, so that its light would peak at 0.53 eV.", "These numbers aren't settled, and are only for information. The charges that came out stable are +3, +2, 0, −2 and −3. With the Fermi level at the valence-band top, the formation energy came out at 2.31 eV at a charge of +1 and 6.85 eV at −2. Counted from the valence-band top, the runs put the level (0/−2) at 1.93 eV and the level (−2/−3) at 2.15 eV.", "No growth is in equilibrium with so unstable a crystal. Its own atoms' chemical potentials are on average 0.09 eV higher than those that are used, and one element's may be many times that, which would shift the formation energies, but not the levels.", "The size correction reaches 2.2 eV, so the energy at a charge of −3 is less sure. The level (+3/+2) lies inside r²SCAN's own valence band, and would leave the gap if it moved with that edge to HSE06's. The level (+2/0) lies inside r²SCAN's own valence band, and would leave the gap if it moved with that edge to HSE06's. By this method, the last electron at a charge of −2 and −3 is bound hardly more deeply, if at all, than one that traps itself in the perfect crystal, which gains perhaps 0.22 eV with its self-interaction avoided. So it may belong or pass to the host, and those charges may not be stable. Each charge's spin was chosen at a k-point that splits degenerate levels, and in PBEsol unless another came close there or a triplet was run as above, so a higher one may be the true one. Only the nearest neighbours are listed, so longer bonds may be left out.", "The remaining notes are on the crystal's structure and ground state.", "Another structure of this formula, one built by analogy with a form of AuAsO₄, in space group C2/c, lies 16 meV per atom below the crystal."], "on_the_method": {"known_error": "This sort of defect wasn't checked systematically, but donors' levels deeper than 0.1 eV were 0.4 eV from measured ones on average, and anion vacancies' 0.6 eV; formation energies were 0.5 eV off for Schottky and Frenkel pairs, nearly all in halides, and a like calculation of neutral oxygen vacancies was 0.8 eV off."}}, "run_times": {"this_property": ["Our DFT code, r²SCAN single point, 2 runs (6 atoms): 6 s (144 k-points) and 8 s (675 k-points) on 4 vCPUs (AMD EPYC).", "Our DFT code, r²SCAN single point with band energies, 3 runs (6 atoms, 400 k-points): from 7 s (bands at 33 k-points) to 16 s (bands at 498 k-points) on 4 vCPUs (AMD EPYC), summing to 31 s.", "Our DFT code, HSE06 single point with band energies (6 atoms, 240 k-points, bands at 5 k-points): 69 s on 16 vCPUs (AMD EPYC).", "Our DFT code, r²SCAN single point with band energies (6 atoms, 288 k-points, bands at 4 k-points): 8 s on 4 vCPUs (AMD EPYC).", "Our DFT code, r²SCAN DFPT Γ-point phonons, permittivity and Born charges with their ground state (6 atoms, 400 k-points, further k-points of its own for the field's response): 18 s on 16 vCPUs (AMD EPYC).", "pydefect, finite-size charge corrections, 56 runs: 2 to 6 s each on 4 vCPUs, summing to 2.4 min.", "Our DFT code, r²SCAN+rVV10 relaxation of a supercell's atoms, to compare its spins, 2 runs (71 atoms, 1 k-point): 2.8 min (4 steps) and 11 min (spin-polarised, 6 steps) on 4 vCPUs (Intel Xeon).", "Its runs, timed or not, include those on the perfect crystal, and any on an element, but not those behind its hull of competing phases."]}}